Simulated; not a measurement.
{"step": "MoHOCl2* → MoOCl2* + H*", "face": "Mo(110)", "about": "Part of a network of reactions for the thermal atomic layer deposition of Mo on itself. The slab was cut from the crystal at rev-vdW-DF2's lattice (a = 3.149 Å), and is 6.7 Å thick, with its lowest 50% of atoms held. In rev-vdW-DF2's tests of this slab with Cl, CO and an adatom, a finer k-mesh than the energies' moved an energy of adsorption by up to 0.03 eV (1.5%), a wider cell (where the site was the same) by 0.02 eV (0.8%), and more held layers by 0.02 eV (0.9%), where the percentages are of those energies' mean size. ", "method": "Plane-wave PAW DFT in our DFT code. rev-vdW-DF2 made the structures and vibrations, from starts that learned potentials proposed, and r²SCAN+rVV10, optB88-vdW and RPBE are single points on those structures. optB88-vdW is close kin to rev-vdW-DF2, so their agreement shows little, and RPBE has no dispersion, so it binds large fragments too weakly. A star marks what is adsorbed. Each fragment is alone in its cell on a clean face, where a film that grows is crowded and rough. Energies are electronic, with no zero-point energy unless they say so. The slab is Mo64, with its lowest 32 atoms held, in a cell of 1.12 nm² by 25 Å, with a dipole correction. Its k-mesh is 2×2 shifted for structures and 3×3 for energies, which are extrapolated from a Gaussian smearing of 0.2 eV. Each energy had a search for lower electronic states. rev-vdW-DF2's also tested for a magnet, and the other methods have spin only where it found one. Wavenumbers are with the slab held still, so by the reduced mass the stretch of a bond to one of its atoms is too low, by up to about half where that atom is much the lighter. Reactants and products are each at their lowest found, and apart, from runs that aren't among those timed here. Atoms count as bonded within 1.22 times the sum of their covalent radii plus 0.1 Å, and hollows of different stacking aren't told apart.", "search": "The learned potential PET-MAD began 18 scans and 40 guesses with the bonds half made, and refined the lowest, which it also tried at 24 other places. Another learned potential climbed from 32 copies of the lowest tops. DFT tried 2 of the lowest paths, and a lower one may exist. Moves between sites and conformers are taken to be faster than the step. One calculator jumped between all these structures, which is the likely cause of any warning on its trajectory's energy.", "known_errors": ["Against 15 barriers of small molecules on Ru, Rh, Ir and NiAl, derived from measurements (three are those of functionals that match molecular beams, one of them RPBE), the mean absolute error was 0.41 eV (46% of the mean size) in rev-vdW-DF2, 0.50 (55%) in r²SCAN+rVV10, 0.35 (39%) in optB88-vdW and 0.16 (18%) in RPBE. On average rev-vdW-DF2 put the 7 from the gas 0.56 eV (77%) too low, the 5 splittings on the surface 0.29 eV (31%) too low and the 3 recombinations 0.28 eV (22%) too high. In rev-vdW-DF2, 29 differences between them of over 0.2 eV (0.87 on average) were 58% off, and 86% had the right sign. So rev-vdW-DF2 missed our pass mark (0.2 eV and 25%, with differences under 50% off and 85% right in sign). RPBE met it. Trends between faces are barely tested. No measured case had a halogen, a precursor or a large ligand, or was on Mo or a silicide.", "In all 26 whole reactions that were checked against tabulated enthalpies (of metal halides, carbonyls and RuO₄), all four methods put the way from the gaseous precursor to the film too far uphill, by a mean 1.6 to 1.9 eV a molecule (47% to 57% of the mean size). Their spread doesn't show this error, and how it's shared among the steps is unknown.", "A random 162 steps were searched again on PET-MAD alone, about three times as hard and from another seed. In rev-vdW-DF2 its top was over 0.1 eV lower (about 14% of a typical barrier) in 24, and that much higher in 11. Only 10 of the lower ones were converged saddles that lead to the products, and those were at most 0.5 eV lower.", "As a test of the program alone, VASP made r²SCAN+rVV10 single points on the same structures for 1099 steps of smaller fragments without spin. Its barriers differed from our DFT code's by a mean 0.004 eV (0.6% of their mean size), and by at most 0.03."], "outcome": "On the lowest proposed path DFT couldn't converge this step's saddle, so the barrier is only an estimate, which may be too high or too low. The top is no stationary point: DFT relaxed it with its reacting coordinates held where PET-MAD's path was highest, and with springs on any other bond within the adsorbate that was about to part. ", "reaction_energy_eV": {"rev-vdW-DF2": -0.13, "r²SCAN+rVV10": -0.1, "optB88-vdW": -0.16, "RPBE": -0.31, "range": "0.21 eV, 120% of their mean size (0.06 eV without RPBE)", "signs": "agree"}, "in_rev-vdW-DF2": {"apart": {"MoHOCl2*": "Mo to 4 Mo; Cl to 2 Mo (×2); H to 2 Mo; O to 3 Mo", "MoOCl2*": "Mo to 4 Mo; Cl to 1 Mo (×2); O to 3 Mo", "H*": "H to 3 Mo"}, "at_the_top": {"bonds_to_the_slab_Å": {"Mo1–Mo(s)": [2.31, 2.5, 2.97, 3.2], "Cl2–Mo(s)": [2.58, 2.61], "Cl3–Mo(s)": [2.53, 2.66], "H4–Mo(s)": [1.94, 1.99], "O5–Mo(s)": [2.12, 2.13, 2.13]}, "own_bonds_Å": {"Mo1–Cl2": 2.5, "Mo1–Cl3": 2.82, "Mo1–O5": 2.15}, "bader_charge_e": -2.04, "bader_charges_e": {"Mo1": 0.69, "Cl2": -0.61, "Cl3": -0.6, "H4": -0.4, "O5": -1.11}, "work_function_eV": {"clean": 4.84, "with_it": 4.61}, "d_band_centre_of_the_bonded_atoms_when_clean_eV": -0.21, "largest_move_of_a_slab_atom_Å": 0.2, "wavenumbers_cm-1": "477i 59 84 122 135 145 187 213 229 259 340 410 424 925 1167", "structure_Å": "Mo1 0.00 0.00 1.84; Cl2 -2.45 0.04 2.30; Cl3 1.64 2.25 2.29; H4 -0.66 -2.17 1.35; O5 2.02 -0.57 1.38; Mo(s) 0.70 -1.57 0.04; Mo(s) -0.34 1.21 -0.10; Mo(s) 2.48 1.13 0.18; Mo(s) -2.01 -1.41 0.17; Mo(s) -3.11 1.19 0.09; Mo(s) 1.48 3.68 0.05; Mo(s) 3.40 -1.50 0.06"}}, "doubts": ["Some of these results are doubtful; see the notes after them."], "notes_on_the_results": {"doubts": ["MoHOCl2* has a pose 0.14 eV lower in rev-vdW-DF2 that counts as broken, though its Mo–Cl distance is only 3.21 Å, so its energy depends on where a bond is taken to end."]}, "run_times": ["a search for a fragment's poses with the learned potential PET-MAD (69 atoms): 454 s on 16 vCPUs (Intel Xeon).", "a search for a step's saddles with the learned potential PET-MAD (69 atoms): 686 s on 16 vCPUs (AMD EPYC).", "rev-vdW-DF2 search for a saddle and its ends in our DFT code, with the learned potential PET-MAD choosing the steps (69 atoms): 1,966 s on 16 vCPUs (AMD EPYC).", "rev-vdW-DF2 relaxation of a slab in our DFT code (64 atoms): 29 s on 16 vCPUs (AMD EPYC).", "rev-vdW-DF2 single point on a slab in our DFT code, with a search for lower electronic states, 3 runs (64 to 69 atoms): 20 to 334 s each on 16 vCPUs (AMD EPYC).", "r²SCAN+rVV10 single point on a slab in our DFT code, with a search for lower electronic states, 2 runs (64 to 69 atoms): 166 to 378 s each on 16 vCPUs (AMD EPYC, Intel Xeon).", "optB88-vdW single point on a slab in our DFT code, with a search for lower electronic states, 2 runs (64 to 69 atoms): 41 to 48 s each on 16 vCPUs (AMD EPYC).", "RPBE single point on a slab in our DFT code, with a search for lower electronic states, 2 runs (64 to 69 atoms): 45 to 59 s each on 16 vCPUs (AMD EPYC).", "searches for saddles and their ends with a learned potential, and not DFT (69 atoms): 19 s on one shared H100.", "rev-vdW-DF2 force constants of an adsorbate by finite differences in our DFT code (69 atoms): 354 s on 16 vCPUs (AMD EPYC)."]}